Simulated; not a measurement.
{"formula": "Li2GaAlTe4", "space_group": "I-4", "property": "orbital make-up of the electronic states", "method": {"name": "r²SCAN+rVV10, with Löwdin's projections of the states", "program": "our DFT code", "known_error": "In our tests on 61 crystals, our DFT code and VASP agreed within 0.05 eV on a centre and 1 point on a share nine times in ten, but another choice of orbitals often changes a share by 10 to 60% of itself, and typically moves a centre by 0.1 eV, or by 0.3 for an early metal's d and 0.7 for a metal's p."}, "notes": ["Our DFT code projects the states on free atoms' orbitals, made orthogonal by Löwdin's method, and our own script averages over energy, so counts and shares are approximate.", "A shell's centre is the mean energy of the middle 80% of its filled states, over all its element's atoms, and its marks are the means around their 10% and 90% points. Its count includes its share of the bonds, so a formally empty shell has one too.", "Energies are from the valence-band top, and states are counted down to −17 eV. A shell may have gaps between its marks, so its centre is a mean and needn't be a level. Weight in a distant band can pull a mark far out, and the centre too.", "The shares of the highest filled and the lowest empty state are means over any states that are degenerate with them. Those within 0.3 eV can differ, since a flatter band nearby can outweigh that state.", "The rest of the states lies in shells that aren't named, such as most elements' outer s, or in no orbital, as between the atoms. Most metals' empty p shells aren't projected on, so their neighbours' counts and shares take in part of that weight.", "These states are calculated without spin–orbit coupling, which would split Te 5p.", "The remaining notes are on the crystal's structure and ground state.", "The gap in r²SCAN+rVV10 is typically 20 to 30% too narrow, by our tests.", "With spin–orbit coupling a gap in r²SCAN+rVV10 is usually too narrow, so it needn't be nearer the real one than the gap without."], "values": {"filled_shells": {"Ga 4s": {"electrons_per_atom": 1.1, "centre_eV": -6.69, "lower_mark_eV": -11.2, "upper_mark_eV": -4.4}, "Ga 4p": {"electrons_per_atom": 1.9, "centre_eV": null, "lower_mark_eV": null, "upper_mark_eV": -1.4}, "Al 3p": {"electrons_per_atom": 1.8, "centre_eV": null, "lower_mark_eV": null, "upper_mark_eV": -1.4}, "Te 5s": {"electrons_per_atom": 1.7, "centre_eV": -10.52, "lower_mark_eV": -11.3, "upper_mark_eV": -7.6}, "Te 5p": {"electrons_per_atom": 4.6, "centre_eV": -1.77, "lower_mark_eV": -4.2, "upper_mark_eV": -0.5}}, "shares_within_0.3_eV_of_the_valence_band_top_percent": {"Te 5p": 95, "Ga 4p": 1, "Al 3p": 1, "the rest": 2}, "shares_within_0.3_eV_of_the_conduction_band_bottom_percent": {"Te 5p": 45, "Ga 4s": 33, "Al 3p": 6, "Te 5s": 3, "Ga 4p": 1, "the rest": 12}, "shares_of_the_highest_filled_state_percent": {"Te 5p": 97, "Ga 4p": 1, "the rest": 2}, "shares_of_the_lowest_empty_state_percent": {"Te 5p": 47, "Ga 4s": 35, "Al 3p": 4, "the rest": 13}}, "structure": {"cell": {"a": 6.35, "c": 11.738}, "sites": [["Li", "2a", 0, 0, 0], ["Li", "2c", 0, 0.5, 0.25], ["Ga", "2b", 0, 0, 0.5], ["Al", "2d", 0, 0.5, 0.75], ["Te", "8g", 0.2337, 0.2495, 0.6256]], "relaxed_in": "r²SCAN+rVV10", "starting_structure": "a calculated one from the Open Quantum Materials Database"}, "ground_state": {"method": "r²SCAN+rVV10", "program": "our DFT code", "energy_above_hull_meV_per_atom": 1, "magnetic_order": "none"}, "notes_on_the_results": {"notes": ["Part of Ga 4p lies far down, among the s bands, which pull its lower mark down to −10.5 eV, and can pull its centre too, which comes out at −4.25 eV, so neither is given as a value.", "Part of Al 3p lies far down, among the s bands, which pull its lower mark down to −10.6 eV, and can pull its centre too, which comes out at −4.38 eV, so neither is given as a value."]}, "run_times": {"this_property": ["Our DFT code, r²SCAN+rVV10 single point with density of states (8 atoms, 5×5×5 k-mesh, 10×10×10 k-mesh for the density of states): 35 s on 16 vCPUs (Intel Xeon)."]}}